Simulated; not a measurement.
{"formula": "Ca2AgAu4Ge3", "space_group": "P-4m2", "property": "Bader charges", "method": {"name": "r²SCAN, with Bader's analysis of the density", "program": "our DFT code", "known_error": "In our tests on over 100 crystals, our DFT code's and VASP's mean charges of an element differed by 0.01 e in the median, and by about 0.3 e at most, in perchlorates, where our DFT code's match a calculation with all the electrons."}, "notes": ["Sites are numbered by element in the order of the structure's list, and are given only where an element's atoms differ by 0.05 e or more.", "A Bader charge is not an oxidation state: in a salt it's usually smaller, and in an alloy it also counts how the atoms share the space.", "Our own script averages the atoms' charges, and gives any maximum of the density on a bond between two like atoms of a non-metal or metalloid to those atoms.", "Electrons between the atoms, as in an electride, count as an atom's unless the density has a maximum there.", "The values leave out spin–orbit coupling."], "structure": {"cell": {"a": 4.363, "c": 10.937}, "sites": [["Ca", "2g", 0, 0.5, 0.257], ["Ag", "1a", 0, 0, 0], ["Au", "1c", 0.5, 0.5, 0.5], ["Au", "1d", 0, 0, 0.5], ["Au", "2g", 0, 0.5, 0.8554], ["Ge", "1b", 0.5, 0.5, 0], ["Ge", "2g", 0, 0.5, 0.6311]], "relaxed_in": "r²SCAN", "starting_structure": "a calculated one from the Alexandria database"}, "values": {"mean_charges_e": {"Ca": 1.48, "Ag": -0.02, "Au": -0.81, "Ge": 0.1}, "charges_of_unlike_sites_e": {"Au1": -0.69, "Au2": -0.69, "Au3": -0.94, "Ge1": 0.04, "Ge2": 0.13}, "mean_basin_volumes_Å3": {"Ca": 14.6, "Ag": 19.9, "Au": 25.4, "Ge": 19.2}}, "ground_state": {"method": "r²SCAN", "program": "our DFT code", "energy_above_hull_meV_per_atom": 68, "magnetic_order": "none"}, "run_times": {"this_property": ["Our DFT code, r²SCAN single point with Bader charges (10 atoms, 432 k-points): 29 s on 4 vCPUs (AMD EPYC)."]}}